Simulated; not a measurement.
{"formula": "Th4Ge3N2", "space_group": "C2/m", "property": "relaxed structure and formation energy", "method": {"name": "r²SCAN", "program": "our DFT code", "known_error": "On compounds other than oxides and halides in our tests, it missed measured formation enthalpies by 0.06 eV per atom and volumes by 1.6% on average. Its competing phases and elements may have used any of our builds. Put on one zero, their energies agreed within 0.13 meV per atom in nine of ten, but about one magnetic run in fifty ended in another state."}, "notes": ["A learned potential took the relaxation's first steps, and DFT finished it. No distortion of lower symmetry was looked for, except any that an order of spins or orbitals brings, so the crystal may be unstable against one.", "The values with spin–orbit coupling rest on a further run, with no atom moved. All the others leave it out. In our tests on ThN and ThTe, the coupling raised the formation energy by 0.01 eV per atom in our DFT code, but by 0.06 and 0.03 in VASP.", "The hull is built from a list of measured and predicted phases of these elements, in the same method. Most of those were relaxed by a learned potential and then loosely by DFT, which in a few left the potential's cell as it was.", "In our tests the cohesive energies of Th to Cm missed by up to 1 eV per atom.", "The states at the Fermi level are averaged over about 0.1 eV.", "A label such as Th1 counts that element's sites, in the structure's order.", "The formation energy is relative to fcc Th, diamond Ge and N₂ molecules.", "Our list of phases has no other structure of this formula, so none was compared.", "Thorium has no stable isotope, so this crystal is radioactive."], "caution": "Some of these results are doubtful; see the notes after them.", "values": {"formation_energy_eV_per_atom": -1.244, "energy_above_hull_meV_per_atom": 41, "cohesive_energy_eV_per_atom": 6.24, "band_gap_eV": 0.0, "states_at_fermi_level_per_eV_per_atom": 0.12, "unenhanced_sommerfeld_coefficient_mJ_per_K2_per_mol_of_atoms": 0.28, "density_g_per_cm3": 8.99, "volume_Å3_per_atom": 24.1, "magnetic_order": "none", "formation_energy_with_spin_orbit_eV_per_atom": -1.248, "band_gap_with_spin_orbit_eV": 0.0, "states_at_fermi_level_with_spin_orbit_per_eV_per_atom": 0.1, "dimensions_of_bonding": 3, "is_polar": false, "nearest_neighbours_Å": {"Th–N": 2.2, "Ge–Ge": 2.56, "Th–Ge": 2.97}, "neighbours": {"Th1": "3 N (1 at 2.36 and 2 at 2.44 Å), 5 Ge (1 at 3.10, 2 at 3.27 and 2 at 3.37 Å) and 5 Th (1 at 3.69, 2 at 3.74 and 2 at 3.85 Å)", "Th2": "1 N at 2.20 Å, 4 Ge (2 at 2.97 and 2 at 3.08 Å) and 3 Th (1 at 3.69 and 2 at 3.85 Å)", "Ge1": "6 Th (4 at 2.97 and 2 at 3.10 Å)", "Ge2": "1 Ge at 2.56 Å and 6 Th (2 at 3.08, 2 at 3.27 and 2 at 3.37 Å) [1 more Th at 4.01 Å]", "N": "4 Th (1 at 2.20, 1 at 2.36 and 2 at 2.44 Å) [NTh₄ tetrahedron, uneven bonds, angles 102 to 118°]"}, "lowest_mixture_of_other_formulas": [{"formula": "Th3Ge2N2", "space_group": "C2/m", "share_of_atoms": 0.778, "formation_energy_eV_per_atom": -1.392, "structure_is_by_analogy": true}, {"formula": "ThGe", "space_group": "Fm-3m", "share_of_atoms": 0.222, "formation_energy_eV_per_atom": -0.909, "structure_is_from": "the Materials Project"}], "energy_above_that_mixture_meV_per_atom": 41}, "structure": {"cell": {"a": 13.409, "b": 4.175, "c": 9.617, "beta": 126.3}, "sites": [["Th", "4i", 0.1064, 0, 0.3869], ["Th", "4i", 0.3055, 0, 0.8624], ["Ge", "2a", 0, 0, 0], ["Ge", "4i", 0.4019, 0, 0.3444], ["N", "4i", 0.3122, 0, 0.6394]], "relaxed_in": "r²SCAN", "before_relaxation": {"source": "a calculated one from the Alexandria database", "space_group": "C2/m", "cell": {"a": 13.383, "b": 4.174, "c": 9.556, "beta": 125.82}, "sites": [["Th", "4i", 0.1072, 0, 0.3872], ["Th", "4i", 0.3055, 0, 0.8661], ["Ge", "2a", 0, 0, 0], ["Ge", "4i", 0.4018, 0, 0.3425], ["N", "4i", 0.3121, 0, 0.64]]}}, "notes_on_the_results": {"notes": ["Through its 3 N, Th1 shares edges with 2 Th, and corners with 5 Th (Th–N–Th 108 to 118°). Through its 1 N, Th2 shares corners with 3 Th (Th–N–Th 108 to 112°). That count leaves out Ge.", "The relaxed crystal is itself among the listed phases, one from Alexandria.", "No lower state came from starting with parallel spins.", "It has no gap, as the valence and conduction bands overlap, by at least 0.35 eV.", "With spin–orbit coupling it has no gap, as the valence and conduction bands overlap by at least 0.20 eV. Without it there is none, as they overlap by at least 0.35 eV. The two overlaps come from different k-points, so a change in them needn't all be the coupling's.", "Its bands, in r²SCAN, touch or overlap only slightly, and that functional can close a real gap."]}, "run_times": {"relaxation_and_ground_state": ["The learned potential PET-MAD, first guess at the structure, which DFT may not use (9 atoms): 13 s on 4 vCPUs (AMD EPYC).", "Our DFT code, r²SCAN single point, 5 runs (9 atoms): from 20 s (180 k-points, light settings) to 89 s (180 k-points, spin-polarised, light settings) on 4 vCPUs, summing to 4.0 min.", "Our DFT code, r²SCAN relaxation (9 atoms, 200 k-points, 7 steps): 58 s on 4 vCPUs (Intel Xeon Platinum 8375C).", "Our DFT code, r²SCAN single point with band energies, 3 runs (9 atoms, 225 k-points): from 12 s (bands at 20 k-points) to 47 s (bands at 309 k-points) on 4 vCPUs, summing to 84 s.", "Our DFT code, r²SCAN single point with density of states (9 atoms, 108 k-points, 864-point k-mesh for the density of states): 41 s on 4 vCPUs (Intel Xeon Platinum 8488C).", "Our DFT code, r²SCAN+SOC single point with density of states (9 atoms, 108 k-points, 864-point k-mesh for the density of states): 1.8 min on 16 vCPUs (Intel Xeon).", "Our DFT code, r²SCAN+SOC single point with band energies (9 atoms, 108 k-points, bands at 12 k-points): 72 s on 4 vCPUs (Intel Xeon 6975P-C).", "Together these used 62 vCPU-minutes."]}}